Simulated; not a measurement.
{"material": "amorphous B₀.₈Mg₀.₂O₁.₄ on InAs", "family": "amorphous insulators on silicon, germanium and other cubic channels", "design": {"channel": "InAs", "host": "B", "guest": "Mg", "share": 0.2, "nitrogen": 0}, "what": "one periodic stack of amorphous B₀.₈Mg₀.₂O₁.₄ and InAs(001), with two interfaces", "formula": "In48Mg16As40B64O124", "method": "A stack is periodic, with two abrupt interfaces on InAs(001), and has no native oxide, interlayer, hydrogen or fixed charge. Both of the channel's faces end in In. The insulator has just enough extra anions to take the electrons of the faces' cut bonds. The insulator was melted and quenched between the faces by the learned potential PET-MAD, with every mass set to 25 u, under restraints that keep the channel whole, its back bonds free of anions, the anions apart and the film unpolarised. Then r²SCAN relaxed it for up to about eight steps at one k-point, with the channel's inner planes held, and lined up the two sides by the potentials at their atoms. The insulator's edges are medians over 6 cells of the glass alone, which PET-MAD quenched and r²SCAN relaxed. They are from PBE0 with 1/ε∞ of exact exchange, in one snapshot of PET-MAD's zero-point and 300 K vibrations. The channel's edges are HSE06's at r²SCAN's lattice, with the valence edge raised as spin–orbit coupling raises r²SCAN's. The code is our DFT code, but for the channel's lattice and spin–orbit shift and the glass's ε∞, which are VASP's.", "check_against_measurements": {"summary": "This method failed its check, against internal photoemission from one group on 12 channels and photoemission from seven groups on silicon. Between channels, a change in the insulator's conduction edge over the channel's valence edge was 0.68 eV off (root mean square), where 0.5 was allowed and predicting no change gives 0.70. A change of insulator was 0.69 eV off for electrons, against 0.64, and 0.87 for holes, against 0.92. Without silica, both were about twice as far off as predicting no change. Against internal photoemission, the conduction edges of insulators other than silica lay 0.5 eV too low on silicon, on average, and 0.5 eV too high on germanium. Barriers for holes were 0.7 eV too high on average, and Al₂O₃'s and HfO₂'s on silicon 0.9 to 2.3 eV too high. Nine of the alloy channels weren't compared, SiGe among them. The channel's gap, which the barrier for electrons subtracts, is unchecked, as are the density, the permittivity and the bonds.", "properties": {}}, "caveats": ["The potential feels no long-range field, and it sets where the ions near the interface end up, and so the interface's dipole. Melting eight pairs again in r²SCAN moved their mean barriers by up to 0.7 eV, and the standard errors leave that out.", "A stack has a gap if r²SCAN gives it over 0.3 eV at its one k-point. The others are averaged in, and the mean is unsound if they are the majority.", "By our own rule, a cell is partly crystallised if its cations' strongest Bragg peak is over half a perfect crystal's. Glassy ones have 0.15 to 0.4 of it, and some lie between.", "The hybrid's gaps of these glasses can miss those of real films by about 2 eV either way. Silica's is 9.9 eV against a measured 8.9 (Afanas'ev and Stesmans, 2000)."], "this_stack": {"electron_barrier_ev": 5.476, "hole_barrier_ev": 3.228, "r2scan_gap_at_one_k_point_ev": 1.261}, "mean_of_all_stacks": {"electron_barrier_ev": 4.958, "hole_barrier_ev": 3.749, "percent_with_a_gap": 100.0}, "partly_crystallised": false, "strongest_bragg_peak_of_the_cations": 0.171, "mean_atom_of_the_channel_faces": {"bonds_to_insulator_anions": 2.312, "bonds_to_insulator_cations": 0.062, "bonds_along_the_face": 0.0, "share_with_under_four_bonds": 0.0}, "largest_force_left_ev_angstrom": 0.357, "quench_ps": 14.7, "structure_from_learned_potential": {"lattice_angstrom": [[12.219, 0.0, 0.0], [0.0, 12.219, 0.0], [0.0, 0.0, 35.487]], "sites_fractional": [["In", 0.9931, 0.9996, 0.4169], ["In", 0.2593, 0.2819, 0.418], ["In", 0.9744, 0.4727, 0.4514], ["In", 0.2655, 0.7511, 0.4337], ["In", 0.4911, 0.0151, 0.4267], ["In", 0.724, 0.2375, 0.4192], ["In", 0.4995, 0.5015, 0.4327], ["In", 0.7482, 0.746, 0.4232], ["As", 0.1079, 0.4032, 0.3908], ["As", 0.3721, 0.1349, 0.3814], ["As", 0.1338, 0.8669, 0.3868], ["As", 0.3815, 0.6291, 0.3879], ["As", 0.6179, 0.3874, 0.3841], ["As", 0.8733, 0.1356, 0.3812], ["As", 0.619, 0.8822, 0.3877], ["As", 0.8861, 0.6144, 0.3908], ["In", 0.0088, 0.2638, 0.3436], ["In", 0.2491, 0.9983, 0.3429], ["In", 0.9976, 0.7433, 0.3451], ["In", 0.2505, 0.5084, 0.3453], ["In", 0.5041, 0.2559, 0.3416], ["In", 0.7479, 0.998, 0.3429], ["In", 0.5013, 0.7521, 0.3438], ["In", 0.7569, 0.5063, 0.3446], ["As", 0.125, 0.125, 0.3013], ["As", 0.375, 0.375, 0.3013], ["As", 0.125, 0.625, 0.3013], ["As", 0.375, 0.875, 0.3013], ["As", 0.625, 0.125, 0.3013], ["As", 0.875, 0.375, 0.3013], ["As", 0.625, 0.625, 0.3013], ["As", 0.875, 0.875, 0.3013], ["In", 0.0, 0.0, 0.2582], ["In", 0.25, 0.25, 0.2582], ["In", 0.0, 0.5, 0.2582], ["In", 0.25, 0.75, 0.2582], ["In", 0.5, 0.0, 0.2582], ["In", 0.75, 0.25, 0.2582], ["In", 0.5, 0.5, 0.2582], ["In", 0.75, 0.75, 0.2582], ["As", 0.125, 0.375, 0.2152], ["As", 0.375, 0.125, 0.2152], ["As", 0.125, 0.875, 0.2152], ["As", 0.375, 0.625, 0.2152], ["As", 0.625, 0.375, 0.2152], ["As", 0.875, 0.125, 0.2152], ["As", 0.625, 0.875, 0.2152], ["As", 0.875, 0.625, 0.2152], ["In", 0.0, 0.25, 0.1722], ["In", 0.25, 0.0, 0.1722], ["In", 0.0, 0.75, 0.1722], ["In", 0.25, 0.5, 0.1722], ["In", 0.5, 0.25, 0.1722], ["In", 0.75, 0.0, 0.1722], ["In", 0.5, 0.75, 0.1722], ["In", 0.75, 0.5, 0.1722], ["As", 0.125, 0.125, 0.1291], ["As", 0.375, 0.375, 0.1291], ["As", 0.125, 0.625, 0.1291], ["As", 0.375, 0.875, 0.1291], ["As", 0.625, 0.125, 0.1291], ["As", 0.875, 0.375, 0.1291], ["As", 0.625, 0.625, 0.1291], ["As", 0.875, 0.875, 0.1291], ["In", 0.0138, 0.9884, 0.0859], ["In", 0.259, 0.2431, 0.0849], ["In", 0.0046, 0.5004, 0.0856], ["In", 0.2565, 0.7448, 0.0858], ["In", 0.5081, 0.9943, 0.0842], ["In", 0.756, 0.2407, 0.0866], ["In", 0.5062, 0.489, 0.086], ["In", 0.7568, 0.7457, 0.0868], ["As", 0.1389, 0.3789, 0.0454], ["As", 0.3843, 0.1166, 0.0395], ["As", 0.1347, 0.8633, 0.0395], ["As", 0.3803, 0.6134, 0.0442], ["As", 0.6309, 0.3599, 0.0419], ["As", 0.8904, 0.1194, 0.0454], ["As", 0.6436, 0.8697, 0.0408], ["As", 0.8895, 0.6359, 0.042], ["In", 0.9894, 0.2729, 0.0077], ["In", 0.246, 0.0021, 0.9971], ["In", 0.0355, 0.7237, 0.9909], ["In", 0.244, 0.5108, 0.997], ["In", 0.503, 0.2451, 0.995], ["In", 0.7977, 0.976, 0.0011], ["In", 0.526, 0.7231, 0.006], ["In", 0.7699, 0.49, 0.0089], ["O", 0.1494, 0.9788, 0.8807], ["B", 0.5001, 0.1825, 0.6603], ["O", 0.3944, 0.3607, 0.9752], ["Mg", 0.3062, 0.1801, 0.718], ["O", 0.2163, 0.6224, 0.4682], ["B", 0.8963, 0.2825, 0.6904], ["B", 0.2133, 0.2888, 0.8008], ["O", 0.4172, 0.7883, 0.6967], ["B", 0.5814, 0.6418, 0.4827], ["O", 0.3396, 0.867, 0.8385], ["O", 0.1321, 0.1433, 0.9149], ["B", 0.1614, 0.7449, 0.7395], ["O", 0.635, 0.5956, 0.9821], ["O", 0.873, 0.3877, 0.6985], ["B", 0.818, 0.7467, 0.6611], ["B", 0.1626, 0.1181, 0.4663], ["Mg", 0.7836, 0.524, 0.6976], ["Mg", 0.3594, 0.3947, 0.6625], ["O", 0.4386, 0.0912, 0.7471], ["B", 0.9955, 0.9017, 0.9462], ["O", 0.3293, 0.9435, 0.9518], ["O", 0.2872, 0.294, 0.6241], ["B", 0.099, 0.0378, 0.9076], ["O", 0.398, 0.162, 0.6719], ["B", 0.9679, 0.9968, 0.548], ["B", 0.2663, 0.7332, 0.5614], ["O", 0.1085, 0.542, 0.8422], ["O", 0.7173, 0.2479, 0.4801], ["B", 0.5642, 0.9915, 0.6514], ["O", 0.2601, 0.5435, 0.6664], ["O", 0.6116, 0.9725, 0.9347], ["B", 0.9318, 0.0404, 0.7367], ["B", 0.5959, 0.5615, 0.9477], ["O", 0.4938, 0.5744, 0.485], ["O", 0.8141, 0.8501, 0.6597], ["O", 0.033, 0.0797, 0.7228], ["B", 0.6397, 0.0403, 0.8574], ["O", 0.6475, 0.4503, 0.6622], ["B", 0.9664, 0.6639, 0.7447], ["B", 0.9828, 0.7241, 0.8517], ["B", 0.5899, 0.6376, 0.7266], ["O", 0.0283, 0.4791, 0.8993], ["O", 0.3493, 0.2773, 0.5025], ["Mg", 0.3306, 0.582, 0.8939], ["B", 0.958, 0.3394, 0.5237], ["O", 0.7388, 0.6918, 0.794], ["O", 0.2786, 0.9933, 0.7402], ["O", 0.5312, 0.3044, 0.4756], ["O", 0.7082, 0.8797, 0.7855], ["O", 0.9109, 0.5757, 0.7351], ["O", 0.4642, 0.9507, 0.6617], ["O", 0.6085, 0.5438, 0.8046], ["O", 0.3407, 0.5219, 0.9455], ["O", 0.5312, 0.4695, 0.9446], ["B", 0.6863, 0.7828, 0.7693], ["O", 0.4611, 0.8712, 0.9103], ["O", 0.1622, 0.9877, 0.7951], ["O", 0.2762, 0.6405, 0.5824], ["O", 0.0184, 0.8562, 0.4804], ["B", 0.0704, 0.1601, 0.6989], ["B", 0.2347, 0.6241, 0.5053], ["O", 0.5682, 0.1449, 0.5136], ["B", 0.1166, 0.1882, 0.9505], ["O", 0.6073, 0.7162, 0.5107], ["O", 0.6499, 0.6663, 0.8539], ["O", 0.068, 0.2887, 0.9547], ["B", 0.6306, 0.4899, 0.7699], ["B", 0.5684, 0.5312, 0.6709], ["B", 0.7964, 0.898, 0.5622], ["O", 0.0079, 0.9999, 0.9281], ["B", 0.7034, 0.7396, 0.5285], ["B", 0.7606, 0.9404, 0.6356], ["B", 0.4081, 0.8547, 0.6675], ["O", 0.6946, 0.04, 0.8238], ["B", 0.2779, 0.9613, 0.4664], ["Mg", 0.4263, 0.5255, 0.8241], ["O", 0.5574, 0.1626, 0.9395], ["O", 0.4623, 0.5179, 0.6654], ["O", 0.265, 0.8388, 0.5756], ["B", 0.2288, 0.3592, 0.7346], ["B", 0.5333, 0.324, 0.7878], ["O", 0.2579, 0.0664, 0.4546], ["O", 0.4556, 0.3657, 0.8097], ["O", 0.8505, 0.7528, 0.4761], ["O", 0.1744, 0.1532, 0.6852], ["B", 0.6258, 0.348, 0.646], ["O", 0.9635, 0.0875, 0.5698], ["O", 0.0997, 0.5727, 0.9744], ["B", 0.5514, 0.93, 0.9049], ["O", 0.0561, 0.5217, 0.6624], ["O", 0.881, 0.9333, 0.5378], ["O", 0.8178, 0.2092, 0.6804], ["O", 0.6288, 0.6192, 0.9167], ["B", 0.3871, 0.9438, 0.8168], ["B", 0.6282, 0.0741, 0.9498], ["Mg", 0.4037, 0.7467, 0.759], ["O", 0.7872, 0.6611, 0.5289], ["O", 0.8469, 0.3492, 0.5169], ["O", 0.4185, 0.9127, 0.7785], ["O", 0.1422, 0.1308, 0.9824], ["O", 0.0713, 0.9686, 0.5335], ["O", 0.0699, 0.8184, 0.9405], ["Mg", 0.1415, 0.8129, 0.8863], ["B", 0.1923, 0.4679, 0.8361], ["B", 0.5434, 0.1783, 0.8993], ["O", 0.6997, 0.3137, 0.6204], ["O", 0.2528, 0.7226, 0.5235], ["O", 0.261, 0.7044, 0.7375], ["O", 0.4198, 0.7718, 0.9654], ["O", 0.6407, 0.6367, 0.4493], ["O", 0.2279, 0.2681, 0.7625], ["O", 0.0073, 0.2519, 0.6904], ["O", 0.87, 0.9015, 0.439], ["B", 0.5962, 0.2042, 0.4817], ["O", 0.0703, 0.0496, 0.4716], ["B", 0.3816, 0.9965, 0.7546], ["O", 0.8288, 0.646, 0.6639], ["O", 0.1574, 0.2272, 0.4646], ["B", 0.3427, 0.2017, 0.5378], ["O", 0.0687, 0.6847, 0.7311], ["O", 0.3813, 0.6893, 0.8138], ["B", 0.5811, 0.6178, 0.8817], ["Mg", 0.2238, 0.9919, 0.5543], ["O", 0.0302, 0.8169, 0.8408], ["B", 0.2746, 0.3373, 0.5899], ["O", 0.8211, 0.2149, 0.5831], ["O", 0.5973, 0.1354, 0.4469], ["B", 0.4233, 0.449, 0.9545], ["B", 0.0526, 0.5559, 0.8755], ["O", 0.2739, 0.7193, 0.8721], ["B", 0.7147, 0.2365, 0.5929], ["B", 0.157, 0.5332, 0.6657], ["O", 0.9128, 0.881, 0.9719], ["B", 0.8616, 0.6591, 0.5004], ["O", 0.172, 0.3887, 0.81], ["O", 0.4415, 0.2081, 0.5601], ["B", 0.4212, 0.3175, 0.4773], ["O", 0.6161, 0.0376, 0.7631], ["O", 0.2571, 0.9988, 0.61], ["O", 0.4837, 0.6186, 0.7399], ["Mg", 0.2685, 0.1387, 0.6405], ["O", 0.9214, 0.7404, 0.7723], ["O", 0.53, 0.2946, 0.6561], ["O", 0.5903, 0.9447, 0.8687], ["O", 0.1504, 0.4311, 0.7319], ["O", 0.8027, 0.9234, 0.5979], ["Mg", 0.0189, 0.8958, 0.7931], ["B", 0.5375, 0.1152, 0.7657], ["B", 0.6765, 0.9868, 0.7906], ["B", 0.3331, 0.7519, 0.841], ["O", 0.6438, 0.9254, 0.6388], ["O", 0.5775, 0.1051, 0.6526], ["O", 0.6098, 0.3812, 0.7676], ["O", 0.8877, 0.6808, 0.8354], ["O", 0.0371, 0.3849, 0.5016], ["B", 0.8209, 0.0959, 0.6799], ["O", 0.6114, 0.6252, 0.6869], ["O", 0.8417, 0.3605, 0.4496], ["B", 0.9155, 0.8421, 0.4673], ["O", 0.4833, 0.5783, 0.8737], ["Mg", 0.1908, 0.3347, 0.5102], ["B", 0.1926, 0.9475, 0.762], ["O", 0.2851, 0.4515, 0.5878], ["O", 0.4597, 0.2277, 0.8849], ["B", 0.9193, 0.1912, 0.5691], ["Mg", 0.3717, 0.6301, 0.6955], ["O", 0.9874, 0.2693, 0.5523], ["O", 0.63, 0.1905, 0.5744], ["O", 0.2028, 0.9091, 0.4887], ["O", 0.2979, 0.1027, 0.5291], ["Mg", 0.2213, 0.0612, 0.8396], ["Mg", 0.0106, 0.461, 0.7123], ["B", 0.6636, 0.6311, 0.8192], ["Mg", 0.4043, 0.2199, 0.8348], ["O", 0.3737, 0.3799, 0.4482], ["B", 0.0885, 0.9411, 0.4936], ["O", 0.6292, 0.7496, 0.7406], ["O", 0.631, 0.1341, 0.8781], ["O", 0.0251, 0.6689, 0.8819], ["Mg", 0.015, 0.4453, 0.9497], ["O", 0.8429, 0.0415, 0.7128], ["B", 0.402, 0.8629, 0.9447], ["O", 0.2451, 0.2143, 0.8269], ["O", 0.541, 0.2088, 0.7861], ["O", 0.3297, 0.8305, 0.6391], ["O", 0.2514, 0.2777, 0.5581], ["O", 0.3184, 0.3431, 0.7122], ["B", 0.8551, 0.704, 0.8006], ["B", 0.2665, 0.5385, 0.5659], ["O", 0.9336, 0.5826, 0.4925], ["B", 0.8002, 0.3237, 0.4834], ["O", 0.6734, 0.5474, 0.7416], ["O", 0.7011, 0.0949, 0.9763], ["B", 0.2863, 0.892, 0.6117], ["O", 0.2918, 0.4832, 0.8522], ["O", 0.237, 0.5277, 0.5277], ["O", 0.714, 0.8375, 0.5456], ["O", 0.365, 0.9047, 0.4518], ["O", 0.893, 0.4023, 0.9832], ["B", 0.545, 0.1828, 0.5493], ["O", 0.1364, 0.8542, 0.7506], ["O", 0.7967, 0.0456, 0.6476], ["O", 0.3873, 0.0495, 0.826], ["O", 0.9241, 0.995, 0.7704]]}, "structure_after_r2scan": {"lattice_angstrom": [[12.219, 0.0, 0.0], [0.0, 12.219, 0.0], [0.0, 0.0, 35.487]], "sites_fractional": [["In", 0.9865, 0.9917, 0.4194], ["In", 0.253, 0.2753, 0.418], ["In", 0.9706, 0.4611, 0.4542], ["In", 0.267, 0.7437, 0.4362], ["In", 0.4827, 0.0065, 0.4305], ["In", 0.7201, 0.2315, 0.4209], ["In", 0.4953, 0.4906, 0.4328], ["In", 0.7461, 0.741, 0.4253], ["As", 0.1037, 0.4008, 0.3913], ["As", 0.3685, 0.1274, 0.3834], ["As", 0.1314, 0.8618, 0.3894], ["As", 0.3809, 0.6254, 0.3884], ["As", 0.6165, 0.3811, 0.3844], ["As", 0.8709, 0.1301, 0.3828], ["As", 0.6156, 0.8787, 0.39], ["As", 0.8841, 0.6101, 0.3923], ["In", 0.0055, 0.2599, 0.3445], ["In", 0.2447, 0.9937, 0.3439], ["In", 0.995, 0.7407, 0.3462], ["In", 0.2485, 0.5059, 0.3458], ["In", 0.4993, 0.2502, 0.3426], ["In", 0.7444, 0.995, 0.3439], ["In", 0.5002, 0.7507, 0.3445], ["In", 0.7549, 0.5043, 0.3453], ["As", 0.125, 0.125, 0.3013], ["As", 0.375, 0.375, 0.3013], ["As", 0.125, 0.625, 0.3013], ["As", 0.375, 0.875, 0.3013], ["As", 0.625, 0.125, 0.3013], ["As", 0.875, 0.375, 0.3013], ["As", 0.625, 0.625, 0.3013], ["As", 0.875, 0.875, 0.3013], ["In", 0.0, 0.0, 0.2582], ["In", 0.25, 0.25, 0.2582], ["In", 0.0, 0.5, 0.2582], ["In", 0.25, 0.75, 0.2582], ["In", 0.5, 0.0, 0.2582], ["In", 0.75, 0.25, 0.2582], ["In", 0.5, 0.5, 0.2582], ["In", 0.75, 0.75, 0.2582], ["As", 0.125, 0.375, 0.2152], ["As", 0.375, 0.125, 0.2152], ["As", 0.125, 0.875, 0.2152], ["As", 0.375, 0.625, 0.2152], ["As", 0.625, 0.375, 0.2152], ["As", 0.875, 0.125, 0.2152], ["As", 0.625, 0.875, 0.2152], ["As", 0.875, 0.625, 0.2152], ["In", 0.0, 0.25, 0.1722], ["In", 0.25, 0.0, 0.1722], ["In", 0.0, 0.75, 0.1722], ["In", 0.25, 0.5, 0.1722], ["In", 0.5, 0.25, 0.1722], ["In", 0.75, 0.0, 0.1722], ["In", 0.5, 0.75, 0.1722], ["In", 0.75, 0.5, 0.1722], ["As", 0.125, 0.125, 0.1291], ["As", 0.375, 0.375, 0.1291], ["As", 0.125, 0.625, 0.1291], ["As", 0.375, 0.875, 0.1291], ["As", 0.625, 0.125, 0.1291], ["As", 0.875, 0.375, 0.1291], ["As", 0.625, 0.625, 0.1291], ["As", 0.875, 0.875, 0.1291], ["In", 0.0075, 0.9936, 0.0852], ["In", 0.256, 0.2446, 0.0851], ["In", 0.0006, 0.5022, 0.086], ["In", 0.2534, 0.7485, 0.0851], ["In", 0.5024, 0.9972, 0.0846], ["In", 0.7516, 0.245, 0.0862], ["In", 0.5047, 0.4909, 0.0859], ["In", 0.753, 0.7483, 0.0871], ["As", 0.1304, 0.3771, 0.0462], ["As", 0.3767, 0.1167, 0.0401], ["As", 0.1264, 0.8666, 0.0399], ["As", 0.3759, 0.613, 0.0447], ["As", 0.6258, 0.3624, 0.0411], ["As", 0.8816, 0.1242, 0.0441], ["As", 0.6337, 0.8701, 0.0427], ["As", 0.8796, 0.6337, 0.0429], ["In", 0.9784, 0.2796, 0.0065], ["In", 0.2316, 0.0106, 0.9977], ["In", 0.0209, 0.7255, 0.9943], ["In", 0.2356, 0.5106, 0.0], ["In", 0.4953, 0.2449, 0.9963], ["In", 0.7737, 0.985, 0.0026], ["In", 0.5154, 0.7288, 0.0057], ["In", 0.7588, 0.4949, 0.006], ["O", 0.1051, 0.9676, 0.8835], ["B", 0.4544, 0.1679, 0.6628], ["O", 0.3739, 0.3498, 0.9784], ["Mg", 0.2598, 0.1658, 0.7203], ["O", 0.2187, 0.6126, 0.4697], ["B", 0.8486, 0.2637, 0.6969], ["B", 0.1562, 0.2679, 0.8018], ["O", 0.3649, 0.7715, 0.703], ["B", 0.5788, 0.6299, 0.4831], ["O", 0.3004, 0.8467, 0.8455], ["O", 0.1077, 0.1355, 0.9163], ["B", 0.1092, 0.7192, 0.7448], ["O", 0.6191, 0.5972, 0.9799], ["O", 0.8263, 0.3704, 0.7028], ["B", 0.7694, 0.7306, 0.6636], ["B", 0.153, 0.1126, 0.4672], ["Mg", 0.7338, 0.5043, 0.7012], ["Mg", 0.3079, 0.3817, 0.6638], ["O", 0.382, 0.0694, 0.7506], ["B", 0.9643, 0.8984, 0.9499], ["O", 0.2976, 0.954, 0.9489], ["O", 0.2432, 0.2776, 0.625], ["B", 0.0666, 0.0318, 0.9113], ["O", 0.3521, 0.1469, 0.6746], ["B", 0.9455, 0.9918, 0.5532], ["B", 0.2565, 0.7231, 0.5631], ["O", 0.0484, 0.5247, 0.8397], ["O", 0.7098, 0.2402, 0.4817], ["B", 0.5223, 0.9771, 0.6559], ["O", 0.2072, 0.528, 0.6692], ["O", 0.5865, 0.9708, 0.9365], ["B", 0.8876, 0.0181, 0.7429], ["B", 0.561, 0.5591, 0.949], ["O", 0.491, 0.5625, 0.4849], ["O", 0.772, 0.8331, 0.6595], ["O", 0.9873, 0.059, 0.728], ["B", 0.5972, 0.028, 0.8573], ["O", 0.5977, 0.4382, 0.6658], ["B", 0.9128, 0.6413, 0.7516], ["B", 0.9276, 0.7002, 0.8586], ["B", 0.5349, 0.6169, 0.7305], ["O", 0.0925, 0.4949, 0.9041], ["O", 0.3431, 0.2666, 0.5022], ["Mg", 0.2587, 0.5408, 0.893], ["B", 0.9494, 0.3277, 0.5271], ["O", 0.6855, 0.6709, 0.7983], ["O", 0.2236, 0.9671, 0.7442], ["O", 0.5247, 0.2982, 0.4751], ["O", 0.6615, 0.8587, 0.7887], ["O", 0.8542, 0.5563, 0.741], ["O", 0.4311, 0.9338, 0.6728], ["O", 0.5581, 0.5189, 0.8071], ["O", 0.3193, 0.5084, 0.9467], ["O", 0.5124, 0.457, 0.9505], ["B", 0.634, 0.7617, 0.7736], ["O", 0.4382, 0.8587, 0.9173], ["O", 0.1161, 0.9584, 0.8008], ["O", 0.2483, 0.6312, 0.5848], ["O", 0.0106, 0.854, 0.4861], ["B", 0.0228, 0.1394, 0.7037], ["B", 0.2376, 0.6135, 0.5069], ["O", 0.5544, 0.1393, 0.5137], ["B", 0.0995, 0.1891, 0.9506], ["O", 0.6049, 0.7004, 0.512], ["O", 0.5826, 0.6496, 0.8552], ["O", 0.0543, 0.2921, 0.9528], ["B", 0.5812, 0.4678, 0.7719], ["B", 0.5164, 0.5176, 0.6737], ["B", 0.7777, 0.8835, 0.5681], ["O", 0.9803, 0.0006, 0.9349], ["B", 0.6991, 0.7192, 0.5315], ["B", 0.7169, 0.9309, 0.6384], ["B", 0.3701, 0.8397, 0.674], ["O", 0.6476, 0.026, 0.823], ["B", 0.2671, 0.9561, 0.4724], ["Mg", 0.375, 0.5069, 0.8217], ["O", 0.5279, 0.1597, 0.9392], ["O", 0.4109, 0.5034, 0.667], ["O", 0.2521, 0.8283, 0.5771], ["B", 0.1789, 0.3449, 0.7364], ["B", 0.487, 0.2998, 0.7884], ["O", 0.2479, 0.0578, 0.4574], ["O", 0.4092, 0.3414, 0.8103], ["O", 0.8465, 0.7448, 0.4798], ["O", 0.1261, 0.1333, 0.6887], ["B", 0.581, 0.3335, 0.6501], ["O", 0.9218, 0.0816, 0.5739], ["O", 0.0904, 0.5763, 0.9802], ["B", 0.5246, 0.9202, 0.9083], ["O", 0.0027, 0.5082, 0.6674], ["O", 0.8706, 0.9115, 0.5463], ["O", 0.7678, 0.1896, 0.6909], ["O", 0.5538, 0.6249, 0.9184], ["B", 0.3389, 0.9248, 0.8219], ["B", 0.5973, 0.0733, 0.9509], ["Mg", 0.3546, 0.7294, 0.7614], ["O", 0.7833, 0.6418, 0.5302], ["O", 0.8385, 0.3392, 0.5194], ["O", 0.363, 0.8934, 0.7832], ["O", 0.126, 0.1391, 0.984], ["O", 0.0514, 0.9788, 0.5377], ["O", 0.0342, 0.8125, 0.9418], ["Mg", 0.1047, 0.8041, 0.8881], ["B", 0.1305, 0.4468, 0.8315], ["B", 0.5019, 0.169, 0.8993], ["O", 0.6596, 0.2982, 0.6267], ["O", 0.2632, 0.7109, 0.5248], ["O", 0.2096, 0.6817, 0.7416], ["O", 0.3883, 0.8067, 0.9799], ["O", 0.6379, 0.6289, 0.4496], ["O", 0.1797, 0.2525, 0.7639], ["O", 0.9594, 0.2319, 0.6966], ["O", 0.8659, 0.8922, 0.4421], ["B", 0.588, 0.1972, 0.4821], ["O", 0.0599, 0.0465, 0.4738], ["B", 0.3261, 0.9743, 0.7584], ["O", 0.7755, 0.6301, 0.669], ["O", 0.1491, 0.2216, 0.4637], ["B", 0.3379, 0.197, 0.5401], ["O", 0.0166, 0.6566, 0.7386], ["O", 0.3365, 0.6736, 0.816], ["B", 0.5116, 0.6028, 0.883], ["Mg", 0.2135, 0.9836, 0.5553], ["O", 0.9817, 0.7904, 0.8485], ["B", 0.2425, 0.3267, 0.5914], ["O", 0.8106, 0.2313, 0.5936], ["O", 0.5918, 0.128, 0.4477], ["B", 0.4016, 0.4366, 0.9565], ["B", 0.0382, 0.5489, 0.8771], ["O", 0.2219, 0.6941, 0.873], ["B", 0.6984, 0.2372, 0.5973], ["B", 0.104, 0.5187, 0.669], ["O", 0.8838, 0.8792, 0.976], ["B", 0.8598, 0.6481, 0.5026], ["O", 0.0956, 0.3575, 0.812], ["O", 0.4379, 0.2111, 0.5617], ["B", 0.4143, 0.3091, 0.4773], ["O", 0.5592, 0.0082, 0.7644], ["O", 0.2293, 0.9854, 0.6125], ["O", 0.4293, 0.5931, 0.7439], ["Mg", 0.2215, 0.1238, 0.6435], ["O", 0.8715, 0.7175, 0.7799], ["O", 0.4852, 0.2798, 0.6598], ["O", 0.5566, 0.9315, 0.8715], ["O", 0.1019, 0.4187, 0.736], ["O", 0.7626, 0.9291, 0.6012], ["Mg", 0.9711, 0.869, 0.7996], ["B", 0.4849, 0.0903, 0.7672], ["B", 0.6269, 0.9658, 0.7915], ["B", 0.2877, 0.7311, 0.8441], ["O", 0.6004, 0.912, 0.6414], ["O", 0.5312, 0.0908, 0.6544], ["O", 0.5628, 0.3591, 0.7684], ["O", 0.8266, 0.6694, 0.8432], ["O", 0.0297, 0.3705, 0.5048], ["B", 0.7728, 0.0766, 0.688], ["O", 0.5551, 0.6119, 0.6908], ["O", 0.8355, 0.3524, 0.4519], ["B", 0.9108, 0.8343, 0.4712], ["O", 0.4225, 0.5474, 0.8746], ["Mg", 0.1868, 0.3292, 0.5094], ["B", 0.1411, 0.9207, 0.7668], ["O", 0.2396, 0.4421, 0.5921], ["O", 0.4134, 0.2152, 0.8872], ["B", 0.8978, 0.1913, 0.5747], ["Mg", 0.3185, 0.6121, 0.6989], ["O", 0.9734, 0.2605, 0.557], ["O", 0.6335, 0.1938, 0.5702], ["O", 0.1924, 0.9138, 0.4976], ["O", 0.2956, 0.0957, 0.5338], ["Mg", 0.1742, 0.0461, 0.8418], ["Mg", 0.9604, 0.448, 0.7173], ["B", 0.6057, 0.6101, 0.8216], ["Mg", 0.3546, 0.2039, 0.8372], ["O", 0.3661, 0.3729, 0.4485], ["B", 0.075, 0.9437, 0.4989], ["O", 0.5701, 0.729, 0.7465], ["O", 0.5844, 0.1241, 0.8763], ["O", 0.968, 0.6346, 0.887], ["Mg", 0.02, 0.4538, 0.9503], ["O", 0.7969, 0.0172, 0.7197], ["B", 0.3736, 0.8732, 0.9498], ["O", 0.1962, 0.197, 0.8276], ["O", 0.4968, 0.1853, 0.7859], ["O", 0.3041, 0.8186, 0.6419], ["O", 0.2448, 0.2749, 0.5574], ["O", 0.2662, 0.3285, 0.7132], ["B", 0.7999, 0.6857, 0.8073], ["B", 0.2398, 0.5285, 0.5687], ["O", 0.9358, 0.5754, 0.4941], ["B", 0.7933, 0.3151, 0.4856], ["O", 0.6217, 0.5292, 0.7442], ["O", 0.6645, 0.0983, 0.9794], ["B", 0.2631, 0.8799, 0.614], ["O", 0.2343, 0.4632, 0.843], ["O", 0.2286, 0.5176, 0.5293], ["O", 0.7053, 0.8106, 0.5524], ["O", 0.3534, 0.8964, 0.4582], ["O", 0.8868, 0.4118, 0.9808], ["B", 0.5392, 0.1826, 0.5494], ["O", 0.083, 0.8277, 0.7562], ["O", 0.7496, 0.0318, 0.6548], ["O", 0.339, 0.0312, 0.8307], ["O", 0.8824, 0.9739, 0.7769]]}, "definitions": "The barrier for holes is the channel's valence edge less the insulator's, and that for electrons is the insulator's conduction edge less the channel's. By our own rule, the glass's valence edge passes over one filled level for every 20 anions, which in oxides usually puts it 0.2 to 0.7 eV under the highest, and with nitrogen can put it further. Its conduction edge passes over up to as many empty levels that are spread over fewer than ten atoms.", "run_times": ["r²SCAN and HSE06 on the channel's crystal in our DFT code (8 atoms): 52 s on 16 vCPUs (AMD EPYC).", "melt, quench and vibrations of the glass with PET-MAD, 6 runs (132 atoms): 3,527 to 3,620 s each on 4 vCPUs (AMD EPYC).", "r²SCAN relaxation of the glass in our DFT code, 6 runs (132 atoms): 134 to 739 s each on 16 vCPUs (AMD EPYC, Intel Xeon).", "levels of the glass in our DFT code, once with HSE06 and twice with dielectric-dependent PBE0, 6 runs (132 atoms): 233 to 580 s each on 16 vCPUs (AMD EPYC, Intel Xeon).", "melt and quench of the insulator on the channel with PET-MAD, 10 runs (292 atoms): 1,295 to 1,854 s each on 16 vCPUs (AMD EPYC, Intel Xeon).", "r²SCAN relaxation of the stack in our DFT code, 10 runs (292 atoms): 366 to 967 s each on 16 vCPUs (AMD EPYC, Intel Xeon)."]}